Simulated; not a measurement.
{"formula": "CaIrO3", "space_group": "P6_322", "property": "magnetic ordering temperature, exchange couplings and magnons", "method": {"name": "r²SCAN linear response, with a classical Monte Carlo", "program": "The DFT code and UppASD 6.0.2"}, "notes": ["These values belong to the calculated collinear order, which may well not be the real one, and another order would have others.", "The spins are turned slightly, with all the electrons free to relax, and the energy is mapped on E = −Σ J e·e over pairs of unit vectors, so a positive J favours parallel spins.", "The model leaves out anisotropy, which can hold a collinear order against a small gain.", "The Curie–Weiss temperature is much rougher than an ordering temperature, and can have the wrong sign where couplings compete.", "A coupling's neighbours are the number of such pairs that an atom of its first site has, on average.", "The values leave out spin–orbit coupling.", "The remaining notes are on the crystal's structure and ground state.", "Without a U, r²SCAN can turn an insulating oxide or halide with moments into a metal.", "r²SCAN can give a metal moments that are too large, or that the real one lacks, and can choose the wrong order."], "caution": "Some of these results are doubtful; see the notes after them.", "structure": {"cell": {"a": 5.49, "c": 5.179}, "sites": [["Ca", "2c", "1/3", "2/3", 0.25], ["Ir", "2b", 0, 0, 0.25], ["O", "6g", 0.7167, 0, 0]], "relaxed_in": "r²SCAN", "starting_structure": "a calculated one from the Alexandria database"}, "values": {"curie_temperature_K": null, "mean_field_temperature_K": null, "curie_weiss_temperature_K": 101, "model_keeps_the_order": false, "magnon_bandwidth_meV": null, "mean_spins_with_what_they_induce_μB": {"Ir": 0.43}, "chief_couplings": [{"pair": "Ir–Ir", "distance_Å": 2.59, "neighbours": 2, "J_meV": 14.0}, {"pair": "Ir–Ir", "distance_Å": 5.18, "neighbours": 2, "J_meV": -2.7}, {"pair": "Ir–Ir", "distance_Å": 7.55, "neighbours": 12, "J_meV": -0.14}, {"pair": "Ir–Ir", "distance_Å": 7.77, "neighbours": 2, "J_meV": 4.6}, {"pair": "Ir–Ir", "distance_Å": 12.95, "neighbours": 2, "J_meV": -3.0}, {"pair": "Ir–Ir", "distance_Å": 18.13, "neighbours": 2, "J_meV": 1.7}]}, "ground_state": {"method": "r²SCAN", "program": "dft", "energy_above_hull_meV_per_atom": 84, "magnetic_order": "ferromagnetic", "kind_of_order_is_decided_in_this_method": false}, "notes_on_the_results": {"notes": ["No d or f shell in it has a moment of over 0.25 μB, so the model takes the atoms with the largest moments for its spins. Such moments needn't act as rigid spins, so its temperatures may be far off.", "An oxide or a halide without a gap is often a false metal, whose couplings can be far from the real crystal's.", "In this calculation it is a metal.", "All of one atom's couplings add up to: Ir +26.2 meV. The model fades them out between 12 and 24 Å, and each sum is of the faded ones, though the chief couplings are given whole.", "Cooled in UppASD, the model ends in a spiral or canted state, 2.5 meV per spin below this order. That gain is 15.7% of the cooled state's energy. In that state the Ir–Ir pairs at 7.55 Å that are parallel in this order have a mean cosine of −0.50, and the Ir–Ir pairs at 9.51 Å that are parallel in this order have a mean cosine of 0.00.", "In a classical Monte Carlo (UppASD) the cooled state orders at 40 K, against 120 K in mean field. Since that state isn't the collinear order that was calculated, neither of its temperatures is given as a value. Its couplings of over a twentieth of the strongest join the spins only into chains. The Monte Carlo's figure then rests on what little holds the order together, and on the shape of the sample that was simulated, so it isn't given as a value. Whether and where the real crystal orders would also depend on quantum fluctuations and on the anisotropy, which is left out.", "The response is on a k-mesh of 810 points, with a smearing of 0.1 eV.", "A metal's distant couplings converge slowly. In our test on 142 metals of up to 16 atoms, by the force theorem, a k-mesh 1.5 times as fine, with the couplings faded out by 36 Å, changed the mean-field temperature by a median 1%. It changed those stiffnesses and magnon speeds that we would give as values by a median 3%, and one in ten by over 14%, and it reversed the order's stability against small turns in 9 of the metals.", "The remaining notes are on the crystal's structure and ground state.", "The crystal lies 84 meV per atom above another structure of this formula, a measured one (COD 9010357) in space group Cmcm.", "The magnetic order is undecided, since the lowest states are too close to rank with confidence.", "The Ir ions lie on a symmetry axis and, by a rough count from the net moment, may have their d level partly filled, and no run started from a Jahn–Teller distortion that alternates from ion to ion. So r²SCAN could have missed a gap that needs such a distortion, or an order of the orbitals or charges.", "The moments vanish in a run with spin–orbit coupling, so the magnetic order that is given may exist only without it."]}, "run_times": {"this_property": ["r²SCAN single point (10 atoms, 150 k-points, spin-polarised, light settings): 10 s on 4 vCPUs (AMD EPYC).", "r²SCAN single point with exchange couplings (10 atoms, 810 k-points, spin-polarised): 11 min on 8 vCPUs (Intel Xeon).", "UppASD, classical Heisenberg Monte Carlo temperature scan with the model's ground state (2 spins and 846 couplings per cell, supercells of some thousands of spins): 6.9 min on 2 vCPUs (AMD EPYC).", "Together these used 1.7 vCPU-hours."]}}